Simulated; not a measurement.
{"formula": "CaEu(OH)2I2", "space_group": "Cm", "property": "band gap", "method": {"name": "HSE06, without phonons or spin–orbit coupling, but for the values that name the coupling", "program": "our DFT code", "known_error": "In our tests on three rock-salt chalcogenides of divalent europium, HSE06's gap was 1 to 1.5 eV narrower than the measured one, and we have no test on its other compounds."}, "notes": ["The least direct gap is taken within one spin.", "With divalent europium this gap depends on the code: VASP's is usually about 0.3 eV narrower than our DFT code's.", "HSE06's band edges were sought on its k-mesh, at points where the ground state's bands lie at or near their edges, and where its own levels pointed to a narrower gap. So a place that symmetry doesn't fix is usually taken from those bands, and is only rough.", "That is with the moments along c, and is only an estimate, since a magnet's band edges may be other states in the two methods.", "Coordinates of k are in the reciprocal axes of the conventional cell.", "The remaining notes are on the crystal's structure and ground state.", "r²SCAN can make the volume of a compound of divalent Eu 5% too small.", "r²SCAN puts europium's filled 4f states too high, so the real gap may be much wider than r²SCAN's.", "r²SCAN can choose the wrong magnetic order, or give one to a crystal that really has none."], "caution": "The crystal's structure or ground state is in some doubt; see the notes after the results.", "values": {"band_gap_eV": 2.8, "gap_type": "indirect", "valence_top_at": "near k = (0.88, 0.39, 0.01)", "conduction_bottom_at": "Γ", "least_direct_gap_eV": 2.91, "least_direct_gap_at": "Γ", "band_gap_with_spin_orbit_eV": 2.57}, "structure": {"cell": {"a": 11.996, "b": 4.248, "c": 7.327, "beta": 108.67}, "sites": [["Ca", "2a", 0, 0, 0], ["Eu", "2a", 0.4088, 0, 0.565], ["O", "2a", 0.5437, 0, 0.9033], ["O", "2a", 0.8674, 0, 0.6937], ["H", "2a", 0.6272, 0, 0.922], ["H", "2a", 0.7856, 0, 0.6862], ["I", "2a", 0.1049, 0, 0.4698], ["I", "2a", 0.3044, 0, 0.0837]], "relaxed_in": "r²SCAN", "starting_structure": "a calculated one from the Open Quantum Materials Database"}, "ground_state": {"method": "r²SCAN", "program": "our DFT code", "energy_above_hull_meV_per_atom": 4, "band_gap_eV": 1.03, "band_gap_with_spin_orbit_eV": 0.81, "magnetic_order": "ferromagnetic", "kind_of_order_is_decided_in_this_method": false}, "notes_on_the_results": {"notes": ["Both edges belong to the majority spin.", "The gap with spin–orbit coupling is HSE06's, less the 0.23 eV that the coupling takes from the gap in r²SCAN on this structure.", "The remaining notes are on the crystal's structure and ground state.", "The magnetic order is undecided, since the lowest states are too close to rank with confidence.", "The gap depends on the order: in r²SCAN and on the same k-points, another state, with opposed spins and no net moment, has a gap that is 0.08 eV wider."]}, "run_times": {"this_property": ["Our DFT code, HSE06 single point with band energies (8 atoms, 36 k-points, bands at 5 k-points, spin-polarised): 33 s on 16 vCPUs (Intel Xeon)."]}}